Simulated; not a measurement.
{"material": "amorphous Y₀.₈Ta₀.₂O₁.₇ on 4H-SiC", "family": "amorphous insulators on GaN and silicon carbide", "design": {"channel": "4H-SiC", "host": "Y", "guest": "Ta", "share": 0.2, "nitrogen": 0}, "what": "one cell of amorphous Y₀.₈Ta₀.₂O₁.₇", "formula": "Ta7Y29O61", "method": "Quenched from the melt with the learned potential PET-MAD, which also gave the vibrations, and relaxed with its cell in r²SCAN (our DFT code). The gap with vibrations is from one snapshot, so its difference from the gap at rest is noisy. A gap is at Γ. It passes over one filled level for every 20 anions, and up to as many empty ones that are spread over fewer than ten atoms. The optical permittivity is from r²SCAN in VASP.", "check_against_measurements": {"summary": "Barriers for holes were compared with 18 photoemission values from three groups, mostly of simple oxides on GaN. A change of insulator within one group's values was 0.63 eV off, against 1.03 eV for predicting no change, but among the metal oxides alone it was hardly better than predicting no change. Barriers for electrons failed the same check (1.6 eV off, no better than no change), and oxynitrides, the interface's own dipole and the other properties are unchecked.", "properties": {"barrier for holes": {"bar": "missed, with an error in a change of 0.63 eV, where 0.5 was allowed and predicting no change gives 1.03", "least_change_taken_as_resolved": "0.65 eV"}}, "failed": {"barrier for electrons": "an error in a change of 1.63 eV, against a bar of 0.50 and 1.60 for predicting no change"}}, "known_limit": "Against 12 measured cases on GaN and SiC, ten of this method's conduction edges were within about 0.8 eV, as often high as low. MgO's was about 3 eV too low, and that of an oxide of Al and Ti 1.5 eV too high. So a change in the barrier for electrons between insulators was no better than predicting none.", "caveats": ["By our own rule, a cell is partly crystallised if its cations' strongest Bragg peak is over half a perfect crystal's. Glassy ones have 0.15 to 0.4 of it, and some lie between.", "The hybrid's gaps of these glasses can miss those of real films by about 2 eV either way. Silica's is 9.9 eV against a measured 8.9 (Afanas'ev and Stesmans, 2000), and MgO's barriers on GaN are 2.3 eV for holes and 0.1 for electrons, against a measured 1.2 and 2.8 (Supardan and colleagues, 2019)."], "quench_ps": 13.8, "partly_crystallised": false, "density_g_cm3": 5.8, "optical_permittivity_zz": 3.942, "gap_ev": {"r2scan": 4.305, "hse06": 5.307, "dielectric_dependent_pbe0": 6.099, "dielectric_dependent_pbe0_with_vibrations": 5.895}, "cations": {"Ta": {"anions_around": 5.857, "median_bond_angstrom": 1.977}, "Y": {"anions_around": 6.724, "median_bond_angstrom": 2.297}}, "largest_force_left_ev_angstrom": 0.031, "structure_from_learned_potential": {"lattice_angstrom": [[11.189, 0.0, 0.0], [0.0, 11.189, 0.0], [0.0, 0.0, 11.189]], "sites_fractional": [["O", 0.3401, 0.3356, 0.4762], ["Y", 0.1221, 0.3881, 0.0694], ["O", 0.7963, 0.6509, 0.0205], ["O", 0.7133, 0.5899, 0.2579], ["Y", 0.8473, 0.4933, 0.161], ["Y", 0.0065, 0.0226, 0.7065], ["O", 0.0844, 0.4314, 0.5242], ["Y", 0.9525, 0.2035, 0.2844], ["O", 0.4855, 0.4764, 0.0612], ["O", 0.7625, 0.3801, 0.0294], ["Y", 0.9084, 0.7009, 0.6175], ["O", 0.5128, 0.1058, 0.7086], ["O", 0.647, 0.1898, 0.9066], ["O", 0.3645, 0.905, 0.7485], ["O", 0.2484, 0.5165, 0.2086], ["Y", 0.301, 0.8069, 0.1267], ["Y", 0.709, 0.0277, 0.1819], ["Y", 0.4276, 0.4711, 0.5836], ["O", 0.2362, 0.8081, 0.3383], ["Y", 0.7337, 0.9632, 0.5153], ["O", 0.3621, 0.9837, 0.2331], ["O", 0.1377, 0.9323, 0.5468], ["Y", 0.205, 0.8232, 0.8461], ["Ta", 0.1989, 0.7819, 0.5057], ["O", 0.2403, 0.5935, 0.4995], ["O", 0.6327, 0.8802, 0.2864], ["O", 0.5031, 0.4168, 0.7594], ["O", 0.8063, 0.0883, 0.3615], ["O", 0.2577, 0.3864, 0.9417], ["Y", 0.8434, 0.5246, 0.8679], ["Y", 0.847, 0.2221, 0.9302], ["O", 0.8355, 0.5372, 0.5398], ["Ta", 0.3537, 0.102, 0.0962], ["O", 0.5502, 0.9186, 0.56], ["O", 0.0398, 0.7055, 0.4479], ["O", 0.5521, 0.6179, 0.5476], ["O", 0.3703, 0.1628, 0.9391], ["O", 0.1101, 0.1777, 0.3849], ["O", 0.8893, 0.041, 0.8668], ["Y", 0.7903, 0.8524, 0.8531], ["Y", 0.1038, 0.5318, 0.3535], ["Y", 0.9103, 0.3654, 0.6059], ["Ta", 0.3948, 0.0218, 0.629], ["O", 0.9944, 0.5192, 0.0072], ["O", 0.5381, 0.0976, 0.1032], ["O", 0.8787, 0.1232, 0.115], ["Y", 0.6777, 0.528, 0.4359], ["O", 0.6058, 0.8621, 0.7965], ["Y", 0.0363, 0.0241, 0.0146], ["Y", 0.1859, 0.2504, 0.5438], ["O", 0.3607, 0.8158, 0.5371], ["O", 0.2388, 0.3958, 0.7012], ["O", 0.7518, 0.1649, 0.5864], ["O", 0.6477, 0.2743, 0.2629], ["O", 0.8147, 0.7902, 0.4419], ["O", 0.0339, 0.2131, 0.6727], ["O", 0.3684, 0.9408, 0.006], ["Y", 0.3756, 0.5147, 0.8839], ["Ta", 0.1628, 0.5383, 0.6515], ["O", 0.3507, 0.0611, 0.4603], ["O", 0.0073, 0.5256, 0.7248], ["O", 0.8551, 0.8307, 0.1766], ["Ta", 0.4164, 0.5326, 0.2031], ["O", 0.1214, 0.8571, 0.0866], ["O", 0.8456, 0.3238, 0.4108], ["O", 0.9835, 0.6429, 0.2381], ["O", 0.7897, 0.6739, 0.7653], ["Ta", 0.7068, 0.2218, 0.4269], ["Y", 0.6693, 0.7452, 0.1437], ["O", 0.2775, 0.1333, 0.6735], ["O", 0.5808, 0.1001, 0.408], ["O", 0.1306, 0.721, 0.6694], ["O", 0.458, 0.6952, 0.2044], ["O", 0.0487, 0.24, 0.9611], ["Y", 0.5812, 0.2923, 0.0697], ["O", 0.3322, 0.6084, 0.7152], ["Y", 0.4492, 0.2427, 0.357], ["O", 0.8046, 0.3517, 0.7731], ["Y", 0.4676, 0.9019, 0.3781], ["O", 0.0067, 0.9397, 0.3286], ["O", 0.6787, 0.909, 0.0223], ["O", 0.3848, 0.2574, 0.1755], ["O", 0.8576, 0.9002, 0.6553], ["Y", 0.9889, 0.7162, 0.0471], ["Y", 0.5009, 0.7589, 0.6736], ["Y", 0.2076, 0.2239, 0.8373], ["Y", 0.1883, 0.0114, 0.3326], ["O", 0.143, 0.0183, 0.8498], ["Ta", 0.9328, 0.7937, 0.3244], ["O", 0.6027, 0.3431, 0.5115], ["O", 0.9982, 0.8115, 0.8797], ["O", 0.4848, 0.4634, 0.3327], ["O", 0.1832, 0.1073, 0.1367], ["Y", 0.5331, 0.0086, 0.9046], ["O", 0.0093, 0.3897, 0.2349], ["Y", 0.6248, 0.2689, 0.7241], ["O", 0.2892, 0.687, 0.9656]]}, "structure_after_r2scan": {"lattice_angstrom": [[11.331, -0.295, -0.003], [-0.295, 10.569, -0.089], [-0.003, -0.089, 11.535]], "sites_fractional": [["O", 0.3215, 0.349, 0.4692], ["Y", 0.1212, 0.3776, 0.0756], ["O", 0.7993, 0.6722, 0.0061], ["O", 0.7342, 0.5912, 0.2596], ["Y", 0.847, 0.4524, 0.1872], ["Y", 0.0153, 0.0069, 0.7134], ["O", 0.0823, 0.4254, 0.528], ["Y", 0.9514, 0.1776, 0.2942], ["O", 0.5049, 0.4868, 0.0425], ["O", 0.7736, 0.3836, 0.0216], ["Y", 0.8985, 0.6863, 0.6199], ["O", 0.5206, 0.1142, 0.7039], ["O", 0.6496, 0.1878, 0.8992], ["O", 0.379, 0.9164, 0.763], ["O", 0.2441, 0.5138, 0.2081], ["Y", 0.3048, 0.7936, 0.1285], ["Y", 0.6964, 0.0236, 0.1862], ["Y", 0.4175, 0.4703, 0.5904], ["O", 0.2454, 0.8104, 0.3507], ["Y", 0.7416, 0.9657, 0.5319], ["O", 0.3599, 0.0032, 0.2322], ["O", 0.1342, 0.9555, 0.5467], ["Y", 0.217, 0.8193, 0.8455], ["Ta", 0.1878, 0.7965, 0.5105], ["O", 0.2362, 0.6047, 0.5091], ["O", 0.6081, 0.8643, 0.2725], ["O", 0.5032, 0.423, 0.7541], ["O", 0.7919, 0.0739, 0.3683], ["O", 0.2631, 0.3961, 0.9553], ["Y", 0.8613, 0.5195, 0.881], ["Y", 0.849, 0.2098, 0.93], ["O", 0.8084, 0.5177, 0.549], ["Ta", 0.3609, 0.1111, 0.088], ["O", 0.5545, 0.9282, 0.5522], ["O", 0.0318, 0.7071, 0.4575], ["O", 0.534, 0.6271, 0.5414], ["O", 0.3877, 0.1783, 0.9381], ["O", 0.1241, 0.1702, 0.3655], ["O", 0.8947, 0.0249, 0.8699], ["Y", 0.7855, 0.8354, 0.8698], ["Y", 0.1111, 0.524, 0.3576], ["Y", 0.9058, 0.3494, 0.6038], ["Ta", 0.3947, 0.03, 0.6299], ["O", 0.9948, 0.5168, 0.0286], ["O", 0.5382, 0.1064, 0.1001], ["O", 0.8862, 0.116, 0.1173], ["Y", 0.667, 0.5549, 0.4327], ["O", 0.6126, 0.8571, 0.794], ["Y", 0.0435, 0.0215, 0.0071], ["Y", 0.1818, 0.224, 0.5364], ["O", 0.3486, 0.8471, 0.5548], ["O", 0.2363, 0.3971, 0.7054], ["O", 0.7423, 0.184, 0.5739], ["O", 0.6964, 0.2897, 0.2417], ["O", 0.7913, 0.7674, 0.4518], ["O", 0.0255, 0.1952, 0.6528], ["O", 0.3574, 0.944, 0.0082], ["Y", 0.3845, 0.5237, 0.8839], ["Ta", 0.1595, 0.5391, 0.6517], ["O", 0.3617, 0.0823, 0.4696], ["O", 0.0064, 0.5243, 0.7216], ["O", 0.8425, 0.827, 0.1919], ["Ta", 0.41, 0.4982, 0.1843], ["O", 0.1232, 0.8713, 0.1313], ["O", 0.8578, 0.3185, 0.4058], ["O", 0.98, 0.6328, 0.2542], ["O", 0.7968, 0.6591, 0.7712], ["Ta", 0.703, 0.2308, 0.4095], ["Y", 0.6587, 0.7249, 0.1362], ["O", 0.2825, 0.1415, 0.6789], ["O", 0.5737, 0.1103, 0.3625], ["O", 0.1312, 0.7347, 0.673], ["O", 0.4505, 0.6757, 0.1794], ["O", 0.0481, 0.2386, 0.9454], ["Y", 0.594, 0.3023, 0.0556], ["O", 0.3322, 0.6227, 0.7214], ["Y", 0.4341, 0.2519, 0.3581], ["O", 0.8174, 0.341, 0.7782], ["Y", 0.462, 0.9151, 0.3793], ["O", 0.9901, 0.9319, 0.3461], ["O", 0.6655, 0.9022, 0.0239], ["O", 0.3993, 0.2934, 0.1693], ["O", 0.8614, 0.8915, 0.6569], ["Y", 0.9824, 0.7183, 0.0716], ["Y", 0.4936, 0.7672, 0.6704], ["Y", 0.2201, 0.2294, 0.8417], ["Y", 0.1728, 0.9941, 0.2927], ["O", 0.1548, 0.0211, 0.8509], ["Ta", 0.9082, 0.7768, 0.3335], ["O", 0.5889, 0.344, 0.4819], ["O", 0.02, 0.8143, 0.9109], ["O", 0.4901, 0.4712, 0.3173], ["O", 0.1938, 0.1335, 0.1159], ["Y", 0.5316, 0.0052, 0.8993], ["O", 0.0176, 0.3727, 0.2396], ["Y", 0.6338, 0.2812, 0.7255], ["O", 0.2867, 0.6868, 0.9676]]}, "run_times": ["r²SCAN and HSE06 on the channel's crystal in our DFT code (8 atoms): 8 s on 16 vCPUs (Intel Xeon).", "melt, quench and vibrations of the glass with PET-MAD, 6 runs (97 atoms): 1,615 to 3,636 s each on 4 vCPUs (AMD EPYC).", "r²SCAN relaxation of the glass in our DFT code, 6 runs (97 atoms): 122 to 611 s each on 16 vCPUs (AMD EPYC, Intel Xeon).", "levels of the glass in our DFT code, once with HSE06 and twice with dielectric-dependent PBE0, 6 runs (97 atoms): 213 to 469 s each on 16 vCPUs (AMD EPYC, Intel Xeon).", "melt and quench of the insulator on the channel with PET-MAD, 10 runs (272 atoms): 866 to 3,555 s each on 16 vCPUs (AMD EPYC).", "r²SCAN relaxation of the stack in our DFT code, 10 runs (368 atoms): 270 to 540 s each on 16 vCPUs (Intel Xeon)."]}